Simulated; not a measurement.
{"material": "amorphous SiO₂/largely crystalline HfO₂ with an oxide layer of 75% Gd and 25% V", "family": "dipole layers between amorphous silica and largely crystalline hafnia", "design": {"dopant": "V", "codopant": "Gd", "share": 75}, "added_cations_1e14_per_cm2": {"Gd": 5.44, "V": 1.81}, "method": "Learned potentials made this structure. NEP89 quenched the two films, and PET-MAD relaxed them, and then, with every mass set to 25 u, melted the middle of the stack at 5000 K, held it at 3200 K for 4.5 ps, cooled it to 1400 K in 9 ps and then to 100 K, and relaxed it. r²SCAN in VASP at 420 eV (PAW, Γ point, dipole correction) then relaxed it for up to 12 steps, towards 0.12 eV/Å. Atoms tagged 0 stayed where the potentials put them, and those tagged 2 moved as one body. A threshold shift is the vacuum step of a blank, which is the same stack with a layer of HfO₂, less this stack's. The learned potential is poor for open 4f shells, so it melted Y in place of Gd, and only the DFT relaxation tells the two apart. There Gd is trivalent, with its 4f electrons held in the core, so their levels are left out of the gap. Our DFT code has no PAW file of Eu, Gd or Yb with 4f in the core, so VASP calculated these cells. The undoped ones are our DFT code's.", "check_against_measurements": "This method missed its check: for six elements, differences between mean shifts were 0.32 V off, where 0.25 was allowed and predicting no change gives 0.44. That supports a large change's direction, and not its size. The other quantities are unchecked. Measured with Gd alone, in other stacks: about −0.35 V from a cap of unknown dose, though +0.11 V without the gate's silicon overlayer (Caraveo-Frescas et al., Applied Physics Letters, 2012). No measured shift was compared for V.", "limits": "There is no silicon channel, gate metal or fixed charge, and the layer was put at the interface by hand. The potentials have no explicit long-range electrostatics. PET-MAD's energies favour large dipoles more than r²SCAN's do, so it probably exaggerates differences between layers. The slab's free faces can set its gap. The melt's height is fixed by an assumed volume for each oxide, which the added thickness mostly repeats.", "note": "This is one small glass. Its step scatters from glass to glass by 0.6 to 1.2 V, depending on the layer, so only the mean of many is a prediction. A state's shares are of its weight inside VASP's PAW spheres, and another division would give other shares.", "zero_of_the_shifts": "The blank only adds HfO₂ to HfO₂, which should shift nothing, yet its vacuum step lies 0.26 ± 0.05 V from that of the stack with no layer, for an unknown cause. So the zero of these shifts is unsure by about that much, and those from the blank were mostly more negative than the measured ones.", "threshold_shift_of_all_cells_V": {"mean": -0.349, "standard_error": 0.066, "cells": 128, "mean_from_the_stack_with_no_layer": -0.084}, "r2SCAN": {"vacuum_step_hafnia_less_silica_eV": -0.293, "slab_gap_eV": 2.056, "highest_filled_state_shares": {"O": 0.95, "Si": 0.0, "Hf": 0.05, "Gd": 0.0, "V": 0.0}, "lowest_empty_state_shares": {"O": 0.16, "Si": 0.01, "Hf": 0.01, "Gd": 0.01, "V": 0.82}, "threshold_shift_V": -1.33, "largest_force_left_eV_per_angstrom": 0.154, "dopants": {"Gd": {"effective_coordination_number": 5.13, "oxygen_bond_angstrom": 2.278, "share_of_its_oxygens_on_Si": 0.37, "share_of_its_oxygens_on_Hf": 0.56}, "V": {"effective_coordination_number": 3.85, "oxygen_bond_angstrom": 1.774, "share_of_its_oxygens_on_Si": 0.3, "share_of_its_oxygens_on_Hf": 0.5}}, "Si_O_Si_bridges": 43, "oxygens_on_one_Si": 10, "O_O_bonds": 0}, "structure_from_the_learned_potentials": {"cell_angstrom": [10.5, 10.5, 29.0], "elements": "O Si O Si O O O Si Si Si Si O O O O O O O Si O O O O O O O O Si Si O O O Si Si Si Si O O O O O Si O Si Si O O Si O O O Si Si Si O O Si O O O O O O O O O O Si Si O O Si O O O O Hf O Hf O Hf O O O O O O O Hf O O O O Hf O Hf Hf Hf Hf Hf O O O O O O O O Hf Hf O O O O O O O O Hf Hf O O Hf O Hf O O Hf O Hf O Hf O O Hf O Hf O Hf Hf O Hf O O Gd O V O Gd O V O Gd O O O O O Gd Gd O O O O O Gd", "tags": "1110001101110111100011001101110100101100111100011110000000010000010000011221121111111212211212212211222212111121112221121222222221121121221211221111111111111111111111", "positions_angstrom": [[6.386, 7.282, 11.448], [4.652, 6.599, 13.625], [6.363, 2.601, 9.851], [8.991, 2.382, 6.333], [5.299, 9.043, 7.232], [9.316, 6.219, 5.247], [2.491, 0.478, 15.395], [8.366, 1.035, 11.932], [4.609, 7.704, 7.815], [3.068, 2.004, 12.014], [6.07, 2.95, 11.417], [1.839, 9.724, 9.916], [9.418, 9.768, 7.594], [10.013, 2.37, 15.903], [7.166, 5.404, 9.795], [10.406, 10.314, 15.234], [3.02, 4.868, 10.124], [3.86, 3.095, 8.12], [1.38, 1.75, 6.692], [6.755, 5.609, 5.24], [1.687, 2.492, 12.823], [4.589, 7.644, 9.458], [10.026, 8.776, 5.246], [5.055, 3.831, 5.981], [6.5, 4.47, 11.96], [8.43, 1.141, 10.262], [8.08, 2.36, 7.687], [4.818, 7.709, 11.077], [10.194, 6.102, 11.263], [8.658, 6.241, 11.911], [10.437, 7.407, 7.445], [7.953, 10.097, 12.45], [5.292, 5.45, 5.913], [2.692, 6.386, 6.264], [2.5, 0.609, 9.344], [8.342, 5.941, 8.873], [0.715, 7.435, 11.454], [9.811, 5.785, 9.692], [0.071, 2.704, 6.605], [8.96, 0.892, 5.628], [2.662, 1.701, 10.5], [4.07, 9.574, 13.287], [5.62, 4.425, 17.774], [0.714, 9.024, 10.899], [9.948, 10.167, 6.096], [8.339, 5.241, 7.432], [8.464, 3.611, 5.414], [7.439, 1.606, 9.042], [9.446, 3.541, 11.22], [9.299, 7.625, 14.519], [4.532, 2.754, 11.928], [4.161, 2.634, 6.598], [5.199, 0.071, 7.747], [8.218, 5.172, 5.813], [0.951, 0.298, 6.094], [2.693, 2.35, 5.926], [10.4, 7.28, 5.814], [2.547, 5.174, 7.357], [3.906, 0.121, 8.725], [9.972, 8.891, 9.898], [8.208, 7.57, 8.714], [5.4, 6.366, 7.28], [3.919, 6.022, 5.23], [6.625, 0.3, 8.455], [1.715, 1.569, 8.255], [3.232, 0.606, 12.822], [4.995, 1.237, 6.621], [9.597, 8.398, 8.444], [3.162, 4.442, 8.685], [3.12, 7.67, 7.158], [1.366, 6.71, 5.412], [7.173, 5.859, 11.358], [2.686, 2.769, 16.748], [1.852, 9.7, 23.766], [1.853, 6.202, 23.77], [4.08, 6.61, 12.054], [4.453, 4.417, 19.596], [1.85, 2.7, 23.766], [6.352, 8.013, 19.62], [0.176, 6.317, 20.064], [4.222, 0.814, 19.558], [0.866, 8.049, 16.038], [6.028, 5.897, 14.058], [5.462, 6.148, 20.119], [1.124, 5.175, 15.322], [4.257, 4.453, 21.757], [2.98, 10.212, 18.651], [9.507, 4.458, 21.755], [3.003, 7.951, 23.342], [5.445, 9.729, 20.108], [8.273, 1.252, 18.416], [9.51, 7.95, 21.757], [5.225, 10.457, 14.147], [3.0, 0.951, 23.339], [6.778, 0.953, 21.953], [9.997, 4.294, 15.946], [0.417, 9.7, 22.237], [5.668, 6.202, 22.241], [1.703, 3.074, 18.398], [9.597, 8.038, 19.329], [9.504, 0.957, 21.754], [1.532, 4.453, 21.952], [9.543, 9.704, 23.705], [9.541, 2.705, 23.706], [8.02, 9.099, 19.672], [9.545, 6.202, 23.712], [9.106, 7.187, 17.276], [0.249, 9.61, 20.136], [8.923, 0.785, 16.445], [9.583, 4.683, 19.68], [6.782, 4.454, 21.951], [4.874, 3.404, 15.072], [6.182, 7.434, 17.755], [5.696, 2.725, 19.987], [4.253, 0.952, 21.756], [7.104, 6.202, 23.769], [4.294, 9.703, 23.714], [8.134, 6.436, 19.487], [1.248, 0.363, 13.793], [8.249, 0.953, 23.338], [8.043, 4.96, 16.009], [4.294, 6.2, 23.71], [8.253, 7.951, 23.341], [1.537, 7.952, 21.95], [3.0, 4.45, 23.34], [7.101, 2.704, 23.768], [6.784, 7.951, 21.952], [5.664, 2.703, 22.24], [7.103, 9.701, 23.767], [6.709, 2.549, 18.069], [0.664, 1.303, 18.158], [5.665, 9.701, 22.241], [0.035, 2.795, 20.096], [8.012, 4.039, 18.641], [0.414, 2.703, 22.237], [2.54, 8.969, 13.696], [8.251, 4.453, 23.34], [1.528, 0.952, 21.95], [9.851, 0.809, 19.568], [0.416, 6.203, 22.241], [2.945, 4.873, 18.401], [7.286, 5.804, 17.683], [4.259, 7.958, 21.759], [4.291, 2.702, 23.709], [6.875, 3.899, 14.405], [7.232, 2.03, 16.12], [10.282, 3.383, 12.564], [4.501, 9.184, 11.679], [7.086, 8.928, 13.946], [4.964, 8.168, 13.923], [9.637, 8.331, 16.0], [5.151, 1.287, 17.808], [1.369, 6.95, 13.991], [3.122, 2.618, 19.731], [0.125, 4.382, 17.928], [3.371, 6.153, 14.489], [9.278, 3.946, 13.853], [7.103, 2.094, 12.37], [1.55, 10.052, 17.094], [4.438, 1.394, 15.688], [0.557, 5.169, 12.291], [8.046, 9.548, 15.783], [9.724, 1.555, 12.735], [9.867, 9.622, 17.734], [0.534, 9.887, 12.2], [3.43, 4.686, 16.16]]}, "structure_after_r2SCAN": {"cell_angstrom": [10.5, 10.5, 29.0], "elements": "O Si O Si O O O Si Si Si Si O O O O O O O Si O O O O O O O O Si Si O O O Si Si Si Si O O O O O Si O Si Si O O Si O O O Si Si Si O O Si O O O O O O O O O O Si Si O O Si O O O O Hf O Hf O Hf O O O O O O O Hf O O O O Hf O Hf Hf Hf Hf Hf O O O O O O O O Hf Hf O O O O O O O O Hf Hf O O Hf O Hf O O Hf O Hf O Hf O O Hf O Hf O Hf Hf O Hf O O Gd O V O Gd O V O Gd O O O O O Gd Gd O O O O O Gd", "tags": "1110001101110111100011001101110100101100111100011110000000010000010000011221121111111212211212212211222212111121112221121222222221121121221211221111111111111111111111", "positions_angstrom": [[6.402, 7.32, 11.423], [4.641, 6.631, 13.57], [6.366, 2.606, 9.812], [8.991, 2.382, 6.333], [5.299, 9.043, 7.232], [9.316, 6.219, 5.247], [2.464, 0.46, 15.316], [8.374, 1.037, 11.883], [4.609, 7.704, 7.815], [3.074, 2.037, 11.982], [6.076, 2.961, 11.374], [1.842, 9.714, 9.88], [9.418, 9.768, 7.594], [10.101, 2.286, 15.63], [7.148, 5.424, 9.776], [10.398, 10.215, 15.103], [3.0, 4.862, 10.126], [3.86, 3.095, 8.12], [1.38, 1.75, 6.692], [6.755, 5.609, 5.24], [1.691, 2.533, 12.77], [4.594, 7.642, 9.44], [10.026, 8.776, 5.246], [5.055, 3.831, 5.981], [6.499, 4.482, 11.916], [8.453, 1.151, 10.22], [8.08, 2.36, 7.687], [4.83, 7.738, 11.046], [10.203, 6.103, 11.211], [8.668, 6.246, 11.856], [10.437, 7.407, 7.445], [7.965, 10.09, 12.37], [5.292, 5.45, 5.913], [2.692, 6.386, 6.264], [2.498, 0.606, 9.337], [8.342, 5.941, 8.873], [0.719, 7.438, 11.402], [9.823, 5.781, 9.647], [0.071, 2.704, 6.605], [8.96, 0.892, 5.628], [2.653, 1.703, 10.48], [4.06, 9.611, 13.22], [5.62, 4.393, 17.594], [0.72, 9.034, 10.874], [9.948, 10.167, 6.096], [8.339, 5.241, 7.432], [8.464, 3.611, 5.414], [7.443, 1.607, 9.025], [9.478, 3.529, 11.081], [9.251, 7.625, 14.389], [4.538, 2.776, 11.862], [4.161, 2.634, 6.598], [5.199, 0.071, 7.747], [8.218, 5.172, 5.813], [0.951, 0.298, 6.094], [2.693, 2.35, 5.926], [10.4, 7.28, 5.814], [2.547, 5.174, 7.357], [3.906, 0.121, 8.725], [9.969, 8.902, 9.889], [8.208, 7.57, 8.714], [5.4, 6.366, 7.28], [3.919, 6.022, 5.23], [6.625, 0.3, 8.455], [1.715, 1.569, 8.255], [3.239, 0.646, 12.793], [4.995, 1.237, 6.621], [9.597, 8.398, 8.444], [3.162, 4.442, 8.685], [3.12, 7.67, 7.158], [1.366, 6.71, 5.412], [7.166, 5.88, 11.34], [2.685, 2.775, 16.602], [1.883, 9.681, 23.558], [1.884, 6.183, 23.562], [4.093, 6.623, 11.993], [4.478, 4.386, 19.428], [1.881, 2.68, 23.558], [6.367, 8.0, 19.446], [0.19, 6.294, 19.864], [4.291, 0.812, 19.395], [0.849, 7.982, 15.923], [6.044, 5.967, 13.988], [5.505, 6.109, 19.917], [1.127, 5.126, 15.178], [4.288, 4.433, 21.548], [3.038, 10.202, 18.547], [9.537, 4.439, 21.547], [3.034, 7.932, 23.134], [5.485, 9.716, 19.922], [8.317, 1.266, 18.236], [9.541, 7.931, 21.549], [5.251, 10.464, 14.042], [3.03, 0.931, 23.131], [6.808, 0.934, 21.745], [10.034, 4.214, 15.779], [0.448, 9.681, 22.028], [5.698, 6.183, 22.033], [1.724, 3.036, 18.257], [9.596, 8.016, 19.18], [9.534, 0.938, 21.546], [1.563, 4.433, 21.744], [9.574, 9.685, 23.496], [9.572, 2.686, 23.498], [8.027, 9.082, 19.491], [9.576, 6.183, 23.504], [9.069, 7.2, 17.148], [0.27, 9.592, 19.93], [8.962, 0.772, 16.281], [9.601, 4.666, 19.496], [6.812, 4.434, 21.742], [4.852, 3.431, 14.896], [6.189, 7.407, 17.587], [5.736, 2.706, 19.81], [4.284, 0.932, 21.548], [7.135, 6.182, 23.561], [4.325, 9.684, 23.506], [8.154, 6.417, 19.33], [1.221, 0.4, 13.755], [8.279, 0.933, 23.13], [8.11, 4.942, 15.914], [4.325, 6.18, 23.502], [8.284, 7.932, 23.132], [1.568, 7.932, 21.742], [3.03, 4.43, 23.132], [7.132, 2.685, 23.559], [6.815, 7.931, 21.744], [5.694, 2.684, 22.032], [7.134, 9.682, 23.559], [6.754, 2.533, 17.908], [0.672, 1.273, 17.968], [5.696, 9.682, 22.033], [0.078, 2.772, 19.913], [7.997, 4.033, 18.523], [0.445, 2.683, 22.029], [2.528, 9.01, 13.603], [8.282, 4.433, 23.132], [1.559, 0.932, 21.742], [9.875, 0.793, 19.387], [0.447, 6.184, 22.032], [2.924, 4.849, 18.312], [7.29, 5.779, 17.557], [4.29, 7.938, 21.551], [4.322, 2.682, 23.5], [6.896, 3.896, 14.319], [7.293, 2.068, 15.968], [10.31, 3.378, 12.452], [4.494, 9.219, 11.607], [7.108, 8.831, 13.826], [4.923, 8.201, 13.853], [9.612, 8.342, 15.886], [5.22, 1.264, 17.649], [1.338, 6.965, 13.901], [3.173, 2.584, 19.542], [0.114, 4.298, 17.751], [3.362, 6.213, 14.434], [9.29, 3.969, 13.718], [7.119, 2.106, 12.316], [1.593, 9.945, 17.016], [4.431, 1.408, 15.56], [0.581, 5.161, 12.201], [8.033, 9.57, 15.659], [9.735, 1.562, 12.667], [9.849, 9.61, 17.571], [0.544, 9.914, 12.156], [3.466, 4.719, 16.08]]}, "run_times": ["melt and quench of 2 cells with the learned potential PET-MAD, 64 runs (166 atoms): 2,123 to 7,068 s each on 4 vCPUs (AMD EPYC, Intel Xeon).", "r²SCAN relaxation in VASP, 128 runs (166 atoms): 1,186 to 7,533 s each on 16 vCPUs (AMD EPYC, Intel Xeon).", "HSE06 single point in VASP, 4 runs (166 atoms): 1,596 to 2,105 s each on 16 vCPUs (AMD EPYC)."]}